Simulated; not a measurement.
{"formula": "Pt2RhSi", "space_group": "C2/m", "property": "Bader charges", "method": {"name": "r²SCAN, with Bader's analysis of the density", "program": "our DFT code", "known_error": "In our tests on over 100 crystals, our DFT code's and VASP's mean charges of an element differed by 0.01 e in the median, and by about 0.3 e at most, in perchlorates, where our DFT code's match a calculation with all the electrons."}, "notes": ["Sites are numbered by element in the order of the structure's list, and are given only where an element's atoms differ by 0.05 e or more.", "A Bader charge is not an oxidation state: in a salt it's usually smaller, and in an alloy it also counts how the atoms share the space.", "Our own script averages the atoms' charges, and gives any maximum of the density on a bond between two like atoms of a non-metal or metalloid to those atoms.", "Electrons between the atoms, as in an electride, count as an atom's unless the density has a maximum there.", "The values leave out spin–orbit coupling."], "structure": {"cell": {"a": 7.721, "b": 7.631, "c": 5.379, "beta": 133.79}, "sites": [["Pt", "4g", 0, 0.2343, 0], ["Pt", "4i", 0.2058, 0, 0.8654], ["Rh", "4h", 0, 0.3181, 0.5], ["Si", "4i", 0.2255, 0, 0.4443]], "relaxed_in": "r²SCAN", "starting_structure": "a calculated one, made by putting other elements into a structure from the Materials Project or the Crystallography Open Database and relaxing it with the learned potential PET-OMat"}, "values": {"mean_charges_e": {"Pt": -0.63, "Rh": -0.27, "Si": 1.53}, "charges_of_unlike_sites_e": {"Pt1": -0.59, "Pt2": -0.67}, "mean_basin_volumes_Å3": {"Pt": 17.2, "Rh": 14.7, "Si": 8.2}}, "ground_state": {"method": "r²SCAN", "program": "our DFT code", "energy_above_hull_meV_per_atom": 93, "magnetic_order": "none"}, "run_times": {"this_property": ["Our DFT code, r²SCAN single point with Bader charges (8 atoms, 9×9×9 k-mesh): 14 s on 16 vCPUs (AMD EPYC)."]}}